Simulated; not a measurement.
{"property": "cleavage", "host": "Re", "host_structure": "hcp", "plane": "(1 0 -1 1)", "series": ["The cleavage of hcp Re", "The cleavage of hcp crystals on (1 0 -1 1)"], "definition": "The work of separation is the energy to part the crystal at a cut, per unit area, and so is the sum of the two new faces' energies. The rigid one moves the two sides apart with no atom relaxed, and the traction is its slope with the opening. The cut is the one with the lowest relaxed work that was found in the plane's own cell, and the lowest work also counts any wider cell that was searched. Griffith's toughness is the stress intensity at which a sharp mode-I crack on this plane releases the lowest work, by anisotropic elasticity in plane strain. It is given as a range over the directions of the crack's front. It leaves out lattice trapping and plastic flow, so a ductile metal's real toughness is far higher. The z axis is the plane's normal, so a slab's upper face is (1 0 -1 1).", "method": "r²SCAN in VASP 6.6.1 (a patched build), on 16 atoms that are 16.8 Å thick, in a cell of 2.76 × 5.24 Å at 75°, with about 12.5 Å of vacuum once they're apart. The learned potential PET-MAD ranked 3 cuts of the plane's own cell, and searched the lowest for other forms, in 66 relaxations from shakes and bursts of heat. It searched 2 doubled cells and the 2×2 one likewise, for reconstructions and stepped cuts, in 422 more. r²SCAN then relaxed the starts that are listed, and every value and structure here is DFT's. No atom was added or removed, and a reconstruction of a longer period would be missed. Proposed forms in which a layer peels off, or a whole dense plane of a clean face slides onto other sites, were left out, since in a metastable crystal they begin another phase. The slab's middle, with 4 of its atoms, was held as in the crystal. The rest was relaxed on 80 k-points, and the energy is on 243 k-points, with Methfessel–Paxton smearing of 0.16 eV and, where its faces differ, a dipole correction. A relaxation had that only if the slab has a gap and its two vacuum levels differ by over 1 eV. The closed cell has the same points in the plane, and its cut was opened by lengthening its third vector, with fewer points along that as it opens, which can move the curve's tail by up to 3% of the work. All values are from plane waves to 600 eV and the PAW dataset Re_sv_GW (but Re_pv in PBEsol). Stresses were corrected for the basis's Pulay stress. Moments, parallel on each face, were tried on any d elements among the atoms that lose bonds. A magnetic state is given if it's over 4 meV lower, so where moments are just setting in, a traction can be too high by a few per cent of the peak. PBEsol, RPBE and r²SCAN+rVV10 repeated the key energies, and the traction at r²SCAN's peak, as single points on its structures, strained to their own lattices, but for r²SCAN+rVV10, which is on r²SCAN's. The other functionals had the starting moments of r²SCAN's magnetic states, and tried no others. Bader's charges are from critic2. Neighbours are listed out to 3.34 Å, or to 1.22 times the nearest one's distance if that is more, and gaps are those on the k-mesh. There is no spin–orbit coupling, zero-point motion or temperature.", "known_errors": "The main method missed its check against published measurements, most of them taken from abstracts or at second hand: Griffith's toughness was off by 64% (1.3 MPa√m) at the median of 12 measured planes of metallic crystals, and too low in 9, as plastic flow adds to the real one, and the order was right in 60% of the pairs whose measurements differ by over 30%. The plane of lowest toughness was one that is seen to cleave most readily in 36 of 47 crystals. In a sample of planes, a finer k-mesh or a thicker slab moved the work by under 1%, but by 3% where a face reconstructs deeply. Single points in a second code, our DFT code, on the same structures gave most works within 2%, and all within about 4%. With dispersion a slab still attracts its images: twice the vacuum raised such functionals' works by up to 0.013 J/m², which is 3% of a layered crystal's. A harder search of the wider cells was then added wherever a wider form competes, except in metallic elements, but such a plane may have a still lower one. The traction is that of the cut of the lowest rigid work, and on the learned potential another cut's peak is over 10% lower in 4% of planes.", "doubts": ["Some of these results are doubtful; see the notes after them."], "rigid_work_of_separation_J_per_m2": {"r2SCAN": 7.41, "PBEsol": 7.6, "RPBE": 6.5, "r2SCAN+rVV10": 8.22}, "relaxed_work_of_separation_J_per_m2": {"r2SCAN": 7.21, "PBEsol": 7.42, "RPBE": 6.33, "r2SCAN+rVV10": 8.02}, "relaxed_work_of_separation_in_a_wider_cell_J_per_m2": {"r2SCAN": 7.02, "PBEsol": 7.34, "RPBE": 6.19, "r2SCAN+rVV10": 7.84}, "agreement_on_the_lowest_work": "The methods span 1.65 J/m², or 23% of their mean size.", "peak_traction_GPa": {"r2SCAN": 48.6, "PBEsol": 50.1, "RPBE": 44.3, "r2SCAN+rVV10": 50.8}, "agreement_on_the_traction": "The methods span 6.5 GPa, or 13% of their mean size.", "opening_at_the_peak_r2SCAN_ang": 0.54, "Griffith_toughness_r2SCAN_MPa_sqrt_m": [1.86, 1.93], "stiffness_along_the_normal_r2SCAN_GPa": 619, "cut": {"bonds_broken_in_the_cell": "3 Re–Re of 2.74 Å, 4 Re–Re of 2.76 Å", "outermost_atoms": "1 Re on both faces", "gap_between_its_atomic_planes_ang": 1.75, "bonds_broken_per_nm2": 50.2, "rigid_work_per_broken_bond_r2SCAN_eV": 0.92}, "perfect_crystal_r2SCAN": {"space_group": "P6_3/mmc (194)", "conventional_cell_to_which_the_indices_refer": {"a_ang": 2.756, "c_ang": 4.462, "gamma": 120.0}, "atoms": [{"element": "Re", "neighbours_ang": "6 Re at 2.740, 6 Re at 2.756", "bader_charge_e": 0.0}]}, "rigid_opening_r2SCAN": {"columns": ["opening_ang", "energy_J_per_m2", "traction_GPa"], "rows": ["0 | 0.0 | -0.12", "0.15 | 0.215 | 26.8", "0.3 | 0.744 | 41.8", "0.45 | 1.427 | 47.8", "0.54 | 1.862 | 48.6", "0.6 | 2.153 | 48.3", "0.8 | 3.091 | 45.1", "1.05 | 4.137 | 38.3", "1.4 | 5.294 | 27.8", "1.9 | 6.351 | 15.3", "2.6 | 7.034 | 5.64", "3.6 | 7.325 | 1.28", "apart | 7.405 | –"]}, "starts_on_the_coarser_mesh_r2SCAN": [{"start": "the rigid cut", "work_J_per_m2": 7.21, "ended": "as the one given"}, {"start": "the rigid cut", "cut": {"bonds_broken_in_the_cell": "5 Re–Re of 2.74 Å, 4 Re–Re of 2.76 Å", "outermost_atoms": "1 Re on both faces", "gap_between_its_atomic_planes_ang": 0.35}, "work_J_per_m2": 8.14}, {"start": "a shake of the best", "work_J_per_m2": 7.21}, {"start": "the potential's lowest", "cells": 2, "work_J_per_m2": 7.02, "ended": "as the one given"}], "relaxed_slab_r2SCAN": {"work_function_eV": 5.0, "outermost_atoms_of_either_face": [{"element": "Re", "depth_ang": 0.0, "moved_outwards_ang": -0.07, "moved_sideways_ang": 0.05, "neighbours_ang": "1 Re at 2.601, 1 Re at 2.714, 2 Re at 2.737, 4 Re at 2.757", "bader_charge_e": -0.09}, {"element": "Re", "depth_ang": 0.33, "moved_outwards_ang": -0.05, "moved_sideways_ang": 0.07, "neighbours_ang": "2 Re at 2.676, 1 Re at 2.714, 2 Re at 2.726, 4 Re at 2.757", "bader_charge_e": -0.07}, {"element": "Re", "depth_ang": 2.05, "moved_outwards_ang": -0.01, "moved_sideways_ang": 0.01, "neighbours_ang": "2 Re at 2.676, 2 Re at 2.716, 5 Re at 2.737, 3 Re at 2.755", "bader_charge_e": 0.06}, {"element": "Re", "depth_ang": 2.34, "moved_outwards_ang": 0.05, "moved_sideways_ang": 0.03, "neighbours_ang": "1 Re at 2.601, 2 Re at 2.716, 2 Re at 2.726, 3 Re at 2.755, 2 Re at 2.772, 2 Re at 2.793", "bader_charge_e": 0.08}], "structure": {"cell_ang": [[2.756, 0.0, 0.0], [1.378, 5.06, 0.0], [0.0, 0.0, 27.6]], "atoms_ang": ["Re 0.000 -2.246 6.320", "Re 0.000 0.448 6.647", "Re 1.378 -1.066 8.370", "Re 1.378 1.671 8.657", "Re 2.756 0.041 10.457", "Re 2.756 2.748 10.808", "Re 4.135 1.179 12.564", "Re 4.135 3.896 12.915", "Re 5.513 2.305 14.669", "Re 5.513 5.023 15.020", "Re 6.891 3.453 16.777", "Re 6.891 6.160 17.127", "Re 8.269 4.530 18.928", "Re 8.269 7.267 19.215", "Re 9.648 5.753 20.937", "Re 9.648 8.447 21.264"]}}, "slab_in_the_wider_cell_r2SCAN": {"cell": "5.24 × 5.51 Å at 105°", "sort": "a reconstruction of the same cut", "work_function_eV": 5.08, "outermost_atoms_of_either_face": [{"element": "Re", "depth_ang": 0.0, "neighbours_ang": "1 Re at 2.547, 1 Re at 2.638, 2 Re at 2.698, 1 Re at 2.764, 1 Re at 2.810, 1 Re at 2.833, 1 Re at 2.853", "bader_charge_e": -0.1}, {"element": "Re", "depth_ang": 0.03, "neighbours_ang": "1 Re at 2.505, 1 Re at 2.529, 1 Re at 2.609, 1 Re at 2.764, 2 Re at 2.798, 1 Re at 2.810, 1 Re at 2.997", "bader_charge_e": -0.11}, {"element": "Re", "depth_ang": 0.29, "neighbours_ang": "1 Re at 2.547, 1 Re at 2.596, 1 Re at 2.609, 1 Re at 2.692, 1 Re at 2.732, 1 Re at 2.789, 1 Re at 2.800, 1 Re at 2.833, 1 Re at 2.918", "bader_charge_e": -0.07}, {"element": "Re", "depth_ang": 0.3, "neighbours_ang": "1 Re at 2.529, 1 Re at 2.596, 1 Re at 2.683, 1 Re at 2.747, 2 Re at 2.759, 1 Re at 2.853, 1 Re at 2.918, 1 Re at 2.997", "bader_charge_e": -0.05}, {"element": "Re", "depth_ang": 2.05, "neighbours_ang": "1 Re at 2.638, 1 Re at 2.699, 2 Re at 2.716, 1 Re at 2.732, 4 Re at 2.760, 2 Re at 2.793, 1 Re at 2.802", "bader_charge_e": 0.05}], "structure": {"cell_ang": [[1.378, 5.06, 0.0], [-5.513, 0.0, 0.0], [0.0, 0.0, 27.6]], "atoms_ang": ["Re -0.036 -2.046 6.307", "Re 0.108 0.481 6.592", "Re 1.404 -1.115 8.391", "Re 1.381 1.670 8.645", "Re 2.752 0.051 10.463", "Re 2.762 2.772 10.803", "Re 4.136 1.179 12.563", "Re 4.136 3.897 12.914", "Re 5.514 2.306 14.668", "Re 5.514 5.023 15.019", "Re 6.888 3.431 16.779", "Re 6.898 6.152 17.119", "Re 8.270 4.533 18.937", "Re 8.246 7.318 19.192", "Re 9.542 5.722 20.990", "Re 9.686 8.249 21.275", "Re 2.744 -2.459 6.340", "Re 2.703 0.525 6.610", "Re 4.121 -1.079 8.352", "Re 4.152 1.663 8.662", "Re 5.517 0.020 10.466", "Re 5.510 2.771 10.801", "Re 6.892 1.179 12.563", "Re 6.892 3.897 12.914", "Re 8.271 2.306 14.668", "Re 8.271 5.023 15.019", "Re 9.653 3.432 16.781", "Re 9.646 6.183 17.116", "Re 11.011 4.539 18.920", "Re 11.042 7.281 19.230", "Re 12.460 5.677 20.972", "Re 12.419 8.662 21.243"]}}, "notes_on_the_results": {"doubts": ["In r²SCAN this structure is unstable, or nearly so, even with no load: its lowest phonon is 0.86i THz at q = (0.667, -0.333, 0.5), and its stiffness's least eigenvalue 165 GPa. So the values are those of a crystal that may distort only as far as its cell and symmetry allow.", "The real crystal is stable. "]}, "run_times": ["r²SCAN relaxation of the crystal, in VASP (2 atoms): 520 s on 16 vCPUs (Intel Xeon).", "a search of cuts and their faces on the learned potential PET-MAD (16 atoms): 174 s on 16 vCPUs (AMD EPYC).", "r²SCAN relaxation of a slab, in VASP, 2 runs (16 atoms): 1,276 to 2,050 s each on 16 vCPUs (AMD EPYC).", "r²SCAN trial of moments, in VASP (16 atoms): 1,990 s on 16 vCPUs (AMD EPYC).", "r²SCAN relaxation of a slab, from a shake, in VASP (16 atoms): 2,796 s on 16 vCPUs (Intel Xeon).", "r²SCAN single point of a slab, in VASP, 4 runs (16 atoms): 550 to 4,643 s each on 16 vCPUs (AMD EPYC, Intel Xeon).", "r²SCAN single point of the closed cell, in VASP (16 atoms): 1,578 s on 16 vCPUs (AMD EPYC).", "r²SCAN single point of a partly opened cut, in VASP, 11 runs (16 atoms): 1,244 to 2,944 s each on 16 vCPUs (AMD EPYC, Intel Xeon).", "PBEsol relaxation of the crystal, in VASP (2 atoms): 60 s on 16 vCPUs (AMD EPYC).", "PBEsol single point of the closed cell, in VASP (16 atoms): 746 s on 16 vCPUs (AMD EPYC).", "PBEsol single point of a slab, in VASP, 2 runs (16 atoms): 641 to 729 s each on 16 vCPUs (Intel Xeon).", "PBEsol single point of a partly opened cut, in VASP (16 atoms): 1,016 s on 16 vCPUs (AMD EPYC).", "RPBE relaxation of the crystal, in VASP (2 atoms): 86 s on 16 vCPUs (AMD EPYC).", "RPBE single point of the closed cell, in VASP (16 atoms): 612 s on 16 vCPUs (AMD EPYC).", "RPBE single point of a slab, in VASP, 2 runs (16 atoms): 1,023 to 1,061 s each on 16 vCPUs (AMD EPYC).", "RPBE single point of a partly opened cut, in VASP (16 atoms): 1,461 s on 16 vCPUs (AMD EPYC).", "r²SCAN+rVV10 single point of the closed cell, in VASP (16 atoms): 973 s on 16 vCPUs (Intel Xeon).", "r²SCAN+rVV10 single point of a slab, in VASP, 2 runs (16 atoms): 1,863 to 2,337 s each on 16 vCPUs (AMD EPYC).", "r²SCAN+rVV10 single point of a partly opened cut, in VASP (16 atoms): 2,083 s on 16 vCPUs (AMD EPYC).", "a search of faces in a wider cell on the learned potential PET-MAD, 3 runs (32 to 64 atoms): 382 to 1,258 s each on 16 vCPUs (AMD EPYC).", "r²SCAN relaxation of a slab, in VASP, 2 runs (32 atoms): 2,833 to 5,822 s each on 32 vCPUs (AMD EPYC).", "r²SCAN trial of moments, in VASP (32 atoms): 3,115 s on 32 vCPUs (AMD EPYC).", "r²SCAN single point of a slab, in VASP, 2 runs (32 atoms): 3,844 to 4,949 s each on 32 vCPUs (AMD EPYC).", "PBEsol single point of a slab, in VASP, 2 runs (32 atoms): 2,437 to 3,995 s each on 32 vCPUs (AMD EPYC).", "RPBE single point of a slab, in VASP, 2 runs (32 atoms): 2,628 to 8,845 s each on 32 vCPUs (Intel Xeon).", "r²SCAN+rVV10 single point of a slab, in VASP, 2 runs (32 atoms): 3,098 to 3,503 s each on 32 vCPUs (AMD EPYC, Intel Xeon).", "r²SCAN phonons and stiffness of the unstrained crystal, in VASP (36 atoms): 6,871 s on 32 vCPUs (AMD EPYC)."]}